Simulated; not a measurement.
{"material": "amorphous SiO₂/largely crystalline HfO₂ with an oxide layer of 75% Lu and 25% Zr", "family": "dipole layers between amorphous silica and largely crystalline hafnia", "design": {"dopant": "Lu", "codopant": "Zr", "share": 25}, "added_cations_1e14_per_cm2": {"Lu": 5.44, "Zr": 1.81}, "method": "Learned potentials made this structure. NEP89 quenched the two films, and PET-MAD relaxed them, and then, with every mass set to 25 u, melted the middle of the stack at 5000 K, held it at 3200 K for 4.5 ps, cooled it to 1400 K in 9 ps and then to 100 K, and relaxed it. r²SCAN at 500 eV (PAW, Γ point, dipole correction) then relaxed it for up to 12 steps, towards 0.12 eV/Å. Atoms tagged 0 stayed where the potentials put them, and those tagged 2 moved as one body. The undoped stacks' and crystalline oxides' values were calculated beforehand in the DFT code, with the same PAW files. A threshold shift is the vacuum step of a blank, which is the same stack with a layer of HfO₂, less this stack's.", "check_against_measurements": "This method missed its check: for six elements, differences between mean shifts were 0.32 V off, where 0.25 was allowed and predicting no change gives 0.44. That supports a large change's direction, and not its size. The other quantities are unchecked. No measured shift was compared for Lu. No measured shift was compared for Zr.", "limits": "There is no silicon channel, gate metal or fixed charge, and the layer was put at the interface by hand. The potentials have no explicit long-range electrostatics. PET-MAD's energies favour large dipoles more than r²SCAN's do, so it probably exaggerates differences between layers. The slab's free faces can set its gap. The melt's height is fixed by an assumed volume for each oxide, which the added thickness mostly repeats.", "note": "This is one small glass. Its step scatters from glass to glass by 0.6 to 1.2 V, depending on the layer, so only the mean of many is a prediction. A state's shares are as the DFT code divides it among the atoms, and another division would give other shares.", "zero_of_the_shifts": "The blank only adds HfO₂ to HfO₂, which should shift nothing, yet its vacuum step lies 0.26 ± 0.05 V from that of the stack with no layer, for an unknown cause. So the zero of these shifts is unsure by about that much, and those from the blank were mostly more negative than the measured ones. This layer's mean shift is negative from the blank and positive from the stack with no layer, so the calculation doesn't show which way it moves a threshold.", "threshold_shift_of_all_cells_V": {"mean": -0.255, "standard_error": 0.071, "cells": 127, "mean_from_the_stack_with_no_layer": 0.009}, "r2SCAN": {"vacuum_step_hafnia_less_silica_eV": 0.44, "slab_gap_eV": 3.265, "highest_filled_state_shares": {"O": 0.86, "Si": 0.0, "Hf": 0.03, "Lu": 0.1, "Zr": 0.01}, "lowest_empty_state_shares": {"O": 0.61, "Si": 0.38, "Hf": 0.0, "Lu": 0.01, "Zr": 0.0}, "threshold_shift_V": -1.964, "largest_force_left_eV_per_angstrom": 0.051, "dopants": {"Lu": {"effective_coordination_number": 5.32, "oxygen_bond_angstrom": 2.196, "share_of_its_oxygens_on_Si": 0.22, "share_of_its_oxygens_on_Hf": 0.7}, "Zr": {"effective_coordination_number": 4.11, "oxygen_bond_angstrom": 2.016, "share_of_its_oxygens_on_Si": 0.5, "share_of_its_oxygens_on_Hf": 0.4}}, "Si_O_Si_bridges": 42, "oxygens_on_one_Si": 11, "O_O_bonds": 0}, "structure_from_the_learned_potentials": {"cell_angstrom": [10.5, 10.5, 29.0], "elements": "O Si Si O O O Si O O O O Si O Si Si O Si Si O O O Si Si O O O O O O O O O Si O O O Si Si O O O Si O O O O Si O Si O Si O O O O Si O O Si Si O O Si Si O O Si O Si O O O Hf O O Hf O O Hf O O O Hf Hf Hf O O Hf O O Hf O O Hf O O O Hf O O O O O O Hf Hf O O O O O O O O O O O Hf Hf O O O O O O Hf Hf O O Hf O O Hf Hf Hf O O O O Hf O Hf Hf Hf O Lu O Lu O O Zr O Lu O O Zr O Lu Lu O O O Lu O O", "tags": "110111100111101011111011101101111001010000000011000001100111110010010000122122112221122122111222111111122111211212221221112122122211222221111221111111111111111111111", "positions_angstrom": [[1.225, 0.354, 9.478], [2.239, 8.407, 9.243], [0.545, 3.571, 8.767], [6.787, 2.42, 16.122], [10.363, 4.505, 9.873], [0.52, 8.726, 13.052], [2.296, 1.461, 10.248], [4.433, 6.752, 5.18], [5.133, 9.379, 5.676], [7.38, 0.458, 12.432], [4.845, 5.498, 9.39], [9.662, 5.68, 10.704], [10.494, 8.95, 15.654], [8.955, 9.348, 6.816], [6.256, 7.264, 12.982], [5.259, 4.156, 5.236], [1.179, 7.722, 11.964], [6.018, 10.198, 11.935], [4.897, 7.29, 13.913], [3.714, 1.351, 9.485], [8.669, 4.919, 11.735], [8.358, 6.497, 8.07], [3.269, 7.214, 14.035], [7.003, 3.216, 12.51], [1.592, 2.755, 9.602], [4.256, 7.725, 7.617], [8.892, 6.607, 9.6], [0.162, 6.508, 11.634], [6.817, 6.023, 7.994], [4.874, 0.434, 12.835], [6.097, 8.589, 12.048], [6.903, 10.242, 15.311], [4.646, 0.047, 9.24], [9.848, 2.943, 7.792], [9.446, 10.3, 8.03], [1.581, 2.9, 14.724], [4.066, 5.213, 5.614], [0.43, 1.726, 14.85], [5.896, 3.523, 7.646], [5.955, 1.586, 5.721], [10.474, 4.151, 5.503], [6.244, 3.152, 6.1], [1.408, 8.662, 7.853], [2.59, 8.597, 5.613], [10.284, 9.016, 5.891], [8.441, 7.936, 7.39], [7.053, 4.581, 11.648], [9.729, 1.866, 13.791], [6.064, 0.06, 6.334], [7.864, 3.404, 5.914], [1.165, 8.214, 6.32], [2.559, 4.74, 5.166], [1.379, 4.453, 7.669], [9.37, 1.42, 10.166], [2.37, 1.471, 11.823], [1.242, 4.994, 6.118], [0.971, 6.608, 6.149], [2.587, 6.801, 9.246], [1.086, 9.25, 14.512], [10.178, 0.532, 9.209], [5.803, 10.464, 10.344], [6.896, 4.192, 10.037], [9.262, 3.897, 6.578], [3.867, 6.323, 8.407], [3.561, 9.337, 9.41], [5.434, 0.229, 7.834], [4.122, 8.143, 6.019], [1.329, 8.546, 10.57], [6.134, 4.733, 8.707], [9.126, 5.378, 7.22], [7.634, 10.082, 6.177], [3.843, 5.244, 7.213], [1.852, 4.821, 19.672], [5.496, 7.655, 22.017], [5.495, 10.378, 21.824], [5.293, 10.05, 16.487], [8.996, 7.654, 22.016], [7.248, 5.169, 23.778], [0.103, 2.113, 18.346], [5.606, 3.778, 17.98], [8.998, 10.378, 21.824], [0.245, 2.728, 23.828], [8.996, 3.876, 23.405], [8.959, 4.765, 19.703], [7.169, 2.437, 18.208], [3.745, 5.169, 23.779], [8.994, 2.404, 22.016], [1.826, 4.69, 16.079], [3.745, 7.977, 23.831], [7.245, 2.727, 23.834], [8.769, 10.194, 19.782], [0.181, 0.674, 20.037], [0.285, 6.211, 20.015], [8.997, 9.125, 23.407], [0.246, 7.977, 23.83], [0.247, 10.42, 23.781], [7.278, 5.129, 15.429], [3.563, 7.5, 18.386], [3.64, 3.83, 19.719], [7.256, 6.229, 20.214], [7.164, 3.741, 19.873], [8.734, 0.86, 18.112], [2.156, 6.023, 17.858], [0.245, 5.17, 23.779], [1.996, 3.875, 23.405], [7.368, 7.548, 18.584], [3.651, 6.303, 20.153], [6.578, 9.423, 17.981], [7.246, 10.418, 23.781], [3.993, 9.046, 19.625], [2.549, 8.554, 14.66], [8.998, 5.129, 21.821], [3.534, 3.75, 16.45], [1.997, 10.378, 21.824], [5.496, 5.129, 21.822], [5.496, 2.404, 22.018], [7.199, 1.094, 20.109], [5.496, 3.876, 23.406], [7.245, 6.54, 22.305], [1.382, 0.39, 14.405], [5.522, 6.568, 18.316], [4.208, 0.809, 15.361], [1.996, 2.403, 22.016], [0.211, 3.554, 19.995], [3.746, 2.728, 23.831], [3.746, 1.289, 22.307], [5.45, 4.986, 19.668], [7.246, 7.977, 23.832], [1.995, 5.129, 21.822], [1.996, 9.125, 23.406], [8.826, 6.101, 18.204], [9.289, 8.771, 18.491], [0.245, 6.539, 22.304], [5.497, 9.125, 23.407], [0.244, 1.289, 22.306], [1.995, 7.655, 22.014], [3.746, 10.419, 23.782], [3.801, 1.003, 20.197], [1.969, 1.047, 18.212], [2.187, 10.249, 19.68], [7.218, 8.916, 20.22], [7.245, 1.289, 22.307], [3.745, 6.54, 22.304], [5.59, 10.257, 19.728], [5.312, 1.011, 18.039], [3.629, 2.453, 18.129], [4.689, 3.003, 14.009], [8.698, 2.018, 12.06], [1.411, 3.615, 17.838], [7.694, 7.29, 13.689], [8.594, 6.432, 15.314], [6.184, 5.86, 12.094], [8.695, 9.873, 16.487], [1.733, 8.574, 18.642], [4.206, 8.467, 16.784], [3.318, 1.646, 13.767], [2.584, 7.141, 12.526], [6.369, 1.551, 14.217], [0.204, 7.195, 17.897], [0.063, 5.867, 15.958], [10.372, 1.49, 16.326], [7.946, 7.817, 16.514], [5.5, 4.117, 15.803], [2.913, 5.922, 14.911], [8.96, 3.382, 18.113]]}, "structure_after_r2SCAN": {"cell_angstrom": [10.5, 10.5, 29.0], "elements": "O Si Si O O O Si O O O O Si O Si Si O Si Si O O O Si Si O O O O O O O O O Si O O O Si Si O O O Si O O O O Si O Si O Si O O O O Si O O Si Si O O Si Si O O Si O Si O O O Hf O O Hf O O Hf O O O Hf Hf Hf O O Hf O O Hf O O Hf O O O Hf O O O O O O Hf Hf O O O O O O O O O O O Hf Hf O O O O O O Hf Hf O O Hf O O Hf Hf Hf O O O O Hf O Hf Hf Hf O Lu O Lu O O Zr O Lu O O Zr O Lu Lu O O O Lu O O", "tags": "110111100111101011111011101101111001010000000011000001100111110010010000122122112221122122111222111111122111211212221221112122122211222221111221111111111111111111111", "positions_angstrom": [[1.27, 0.361, 9.386], [2.21, 8.394, 9.251], [0.545, 3.571, 8.767], [6.456, 2.272, 16.069], [10.272, 4.417, 9.881], [0.348, 8.597, 12.993], [2.293, 1.459, 10.213], [4.433, 6.752, 5.18], [5.133, 9.379, 5.676], [7.185, 0.222, 12.463], [4.846, 5.5, 9.381], [9.577, 5.606, 10.705], [10.233, 8.733, 15.585], [8.955, 9.348, 6.816], [6.028, 7.104, 12.952], [5.259, 4.156, 5.236], [1.091, 7.65, 11.919], [5.81, 10.015, 11.93], [4.705, 7.119, 13.939], [3.742, 1.35, 9.508], [8.54, 4.944, 11.752], [8.358, 6.497, 8.07], [3.07, 7.05, 14.025], [6.884, 3.089, 12.43], [1.635, 2.769, 9.555], [4.256, 7.725, 7.617], [8.88, 6.585, 9.595], [0.136, 6.403, 11.574], [6.817, 6.023, 7.994], [4.652, 0.276, 12.763], [5.806, 8.4, 11.985], [6.602, 10.054, 15.247], [4.63, 0.022, 9.234], [9.848, 2.943, 7.792], [9.446, 10.3, 8.03], [1.263, 2.712, 14.637], [4.066, 5.213, 5.614], [0.151, 1.512, 14.788], [5.896, 3.523, 7.646], [5.955, 1.586, 5.721], [10.474, 4.151, 5.503], [6.244, 3.152, 6.1], [1.408, 8.662, 7.853], [2.59, 8.597, 5.613], [10.284, 9.016, 5.891], [8.441, 7.936, 7.39], [6.958, 4.49, 11.644], [9.471, 1.65, 13.714], [6.064, 0.06, 6.334], [7.864, 3.404, 5.914], [1.165, 8.214, 6.32], [2.559, 4.74, 5.166], [1.379, 4.453, 7.669], [9.407, 1.35, 10.172], [2.236, 1.414, 11.782], [1.242, 4.994, 6.118], [0.971, 6.608, 6.149], [2.58, 6.795, 9.233], [0.856, 9.067, 14.488], [10.215, 0.491, 9.2], [5.776, 10.341, 10.325], [6.881, 4.146, 10.012], [9.262, 3.897, 6.578], [3.867, 6.323, 8.407], [3.518, 9.336, 9.393], [5.434, 0.229, 7.834], [4.122, 8.143, 6.019], [1.258, 8.524, 10.547], [6.134, 4.733, 8.707], [9.126, 5.378, 7.22], [7.634, 10.082, 6.177], [3.843, 5.244, 7.213], [1.466, 4.551, 19.56], [5.084, 7.364, 21.902], [5.083, 10.088, 21.708], [4.969, 9.808, 16.384], [8.584, 7.364, 21.9], [6.836, 4.878, 23.663], [-0.273, 1.86, 18.263], [5.211, 3.518, 17.909], [8.586, 10.087, 21.708], [-0.167, 2.437, 23.713], [8.584, 3.585, 23.29], [8.571, 4.504, 19.592], [6.795, 2.176, 18.141], [3.333, 4.878, 23.663], [8.582, 2.113, 21.9], [1.515, 4.492, 15.999], [3.333, 7.686, 23.715], [6.833, 2.436, 23.718], [8.362, 9.928, 19.674], [-0.219, 0.412, 19.934], [-0.108, 5.942, 19.885], [8.585, 8.834, 23.292], [-0.166, 7.686, 23.714], [-0.165, 10.129, 23.665], [6.96, 4.92, 15.187], [3.191, 7.258, 18.29], [3.239, 3.563, 19.604], [6.858, 5.962, 20.09], [6.78, 3.476, 19.779], [8.36, 0.611, 18.008], [1.797, 5.775, 17.734], [-0.167, 4.879, 23.663], [1.584, 3.584, 23.289], [6.983, 7.281, 18.47], [3.267, 6.034, 20.029], [6.226, 9.167, 17.876], [6.834, 10.127, 23.665], [3.599, 8.77, 19.548], [2.312, 8.369, 14.647], [8.586, 4.838, 21.705], [3.183, 3.479, 16.308], [1.585, 10.087, 21.708], [5.084, 4.838, 21.707], [5.084, 2.113, 21.902], [6.788, 0.821, 19.992], [5.084, 3.585, 23.29], [6.833, 6.249, 22.189], [1.132, 0.203, 14.375], [5.145, 6.292, 18.174], [3.931, 0.632, 15.274], [1.584, 2.113, 21.9], [-0.165, 3.281, 19.89], [3.334, 2.437, 23.716], [3.334, 0.998, 22.191], [5.056, 4.728, 19.566], [6.834, 7.686, 23.717], [1.583, 4.838, 21.706], [1.584, 8.834, 23.29], [8.434, 5.833, 18.081], [8.93, 8.514, 18.411], [-0.167, 6.248, 22.189], [5.085, 8.835, 23.292], [-0.168, 0.998, 22.19], [1.584, 7.365, 21.898], [3.334, 10.128, 23.666], [3.402, 0.729, 20.069], [1.573, 0.777, 18.101], [1.79, 9.985, 19.575], [6.817, 8.638, 20.112], [6.833, 0.999, 22.191], [3.333, 6.249, 22.189], [5.19, 9.979, 19.619], [4.937, 0.741, 17.917], [3.247, 2.181, 18.009], [4.476, 2.861, 13.926], [8.467, 1.765, 11.991], [1.044, 3.369, 17.721], [7.488, 7.19, 13.599], [8.3, 6.209, 15.198], [5.982, 5.696, 12.075], [8.392, 9.63, 16.394], [1.357, 8.315, 18.531], [3.87, 8.236, 16.712], [3.067, 1.552, 13.752], [2.493, 7.069, 12.47], [6.128, 1.392, 14.187], [-0.175, 6.942, 17.804], [-0.264, 5.633, 15.827], [10.033, 1.256, 16.232], [7.646, 7.582, 16.412], [5.173, 3.989, 15.77], [2.652, 5.728, 14.829], [8.582, 3.124, 18.027]]}, "run_times": ["melt and quench of 2 cells with the learned potential PET-MAD, 64 runs (165 atoms): 2,137 to 4,841 s each on 4 vCPUs (AMD EPYC, Intel Xeon).", "r²SCAN relaxation, 127 runs (165 atoms): 140 to 736 s each on 16 vCPUs (AMD EPYC, Intel Xeon).", "HSE06 single point, 4 runs (165 atoms): 404 to 910 s each on 16 vCPUs (AMD EPYC, Intel Xeon)."]}